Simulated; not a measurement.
{"formula": "Cs2CoPd2Se4", "space_group": "Fmmm", "property": "effective masses", "method": {"name": "r²SCAN+rVV10 without spin–orbit coupling or phonons, as the bare bands' conductivity masses, averaged over each edge's carriers at 300 K", "program": "The DFT code and BoltzTraP2 26.3.1", "known_error": "We have no test on magnets or on bands as narrow as its holes', whose masses depend strongly on the functional, and whose real carriers often hop as small polarons."}, "notes": ["A carrier's mass is the harmonic mean over directions.", "The distance to the next band is the least at one k-point, among the states within 0.1 eV of the edge.", "The masses are averaged over magnetic domains.", "The moments are held in their order, which a real crystal may have lost at 300 K. Another order, even of nearly the same energy, can halve or double a heavy mass.", "Values are capped at 50 mₑ. A heavier mass is only rough, and the interpolation's noise can make it far too light.", "The magnetic cell is 4 times as large as the crystal's primitive cell. That folds the bands, so the next band can be the same one, brought from another wavevector.", "The remaining notes are on the crystal's structure and ground state.", "r²SCAN's large moments can open a gap in a chalcogenide or pnictide of Fe, Co or Ni that is really a metal, as FeSe is, though a real gap may also be over twice as wide.", "r²SCAN+rVV10 can choose the wrong magnetic order, or give one to a crystal that really has none."], "caution": "Some of these results are doubtful; see the notes after them.", "structure": {"cell": {"a": 6.517, "b": 10.671, "c": 14.445}, "sites": [["Cs", "8i", 0, 0, 0.3435], ["Co", "4a", 0, 0, 0], ["Pd", "8e", 0.25, 0.25, 0], ["Se", "16m", 0, 0.1614, 0.1106]], "relaxed_in": "r²SCAN+rVV10", "starting_structure": "a calculated one, made by putting other elements into a structure from the Materials Project or the Crystallography Open Database and relaxing it with the learned potential PET-OMat"}, "values": {"electron_mass_mₑ": 1.2, "electron_masses_by_direction_mₑ": {"along a": 0.55, "along b": 2.1, "along c": 3.5}, "electron_density_of_states_mass_mₑ": 2.2, "effective_density_of_conduction_states_at_300_K_per_cm3": 7.9e+19, "distance_to_the_next_conduction_band_of_its_spin_eV": 0.03, "hole_mass_mₑ": "over 50", "hole_masses_by_direction_mₑ": {"along b": "over 50", "along a": "over 50", "along c": "over 50"}, "hole_density_of_states_mass_mₑ": 14, "effective_density_of_valence_states_at_300_K_per_cm3": 1.3e+21, "distance_to_the_next_valence_band_of_its_spin_eV": 0.07}, "ground_state": {"method": "r²SCAN+rVV10", "program": "dft", "energy_above_hull_meV_per_atom": 30, "magnetic_order": "antiferromagnetic"}, "notes_on_the_results": {"notes": ["Holes: 70 mₑ along b, 120 along a and 550 along c, with a harmonic mean of 120. Their density-of-states mass, with all bands and valleys, is 13.7 mₑ. At the edge's own wavevector, the next band of its spin lies 0.13 eV lower. Among the states within 0.1 eV of the edge, that vertical distance falls to about 0.07 eV.", "The gap of these bands, 0.76 eV, is well under HSE06's, 1.74, but HSE06 can overstate the gaps of such compounds, so either may be the nearer.", "The remaining notes are on the crystal's structure and ground state.", "In its magnetic order, a distortion strains the crystal by up to 1.1% and shifts atoms by up to 0.02 Å, which is averaged out in the structure that is given."]}, "run_times": {"this_property": ["r²SCAN+rVV10 single point with band energies, 9 runs (36 atoms, 64 k-points, spin-polarised): from 95 s (bands at 31 k-points) to 18 min (bands at 252 k-points) on 16 vCPUs, summing to 63 min.", "BoltzTraP2, band interpolation and Boltzmann transport (36 atoms, 24 bands, 511 irreducible k-points): 25 s on 4 vCPUs (AMD EPYC).", "Together these used 17 vCPU-hours."]}}